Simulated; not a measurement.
{"formula": "C10H18O4Sn2", "space_group": "P-1", "property": "effective masses", "method": {"name": "r²SCAN+rVV10 without spin–orbit coupling or phonons, as the bare bands' conductivity masses, averaged over each edge's carriers at 300 K", "program": "The DFT code and BoltzTraP2 26.3.1"}, "notes": ["A carrier's mass is the harmonic mean over directions.", "The distance to the next band is the least at one k-point, among the states within 0.1 eV of the edge.", "A density-of-states mass gives the effective density of states at 300 K, and can lie under the conductivity mass where a band isn't parabolic.", "Values are capped at 50 mₑ. A heavier mass is only rough, and the interpolation's noise can make it far too light.", "The remaining notes are on the crystal's structure and ground state.", "The gap in r²SCAN+rVV10 is typically 20 to 30% too narrow, by our tests."], "caution": "Some of these results are doubtful; see the notes after them.", "structure": {"cell": {"a": 6.52, "b": 10.048, "c": 10.996, "alpha": 105.17, "beta": 102.02, "gamma": 90.57}, "sites": [["Sn", "2i", 0.0693, 0.2432, 0.2646], ["Sn", "2i", 0.4358, 0.2569, 0.7883], ["H", "2i", 0.0771, -0.0286, 0.156], ["H", "2i", 0.0533, 0.3545, 0.7195], ["H", "2i", 0.1746, 0.0647, 0.0603], ["H", "2i", 0.1841, 0.4968, 0.4266], ["H", "2i", 0.2054, 0.8192, 0.2887], ["H", "2i", 0.2351, 0.4094, 0.6396], ["H", "2i", 0.2523, 0.7526, 0.6163], ["H", "2i", 0.244, 0.4939, 0.8046], ["H", "2i", 0.3273, 0.471, 0.3017], ["H", "2i", 0.339, 0.0476, 0.2058], ["H", "2i", 0.3344, 0.8536, 0.7787], ["H", "2i", 0.3275, 0.6703, 0.7421], ["H", "2i", 0.3881, 0.2756, 0.0309], ["H", "2i", 0.3784, 0.7642, 0.4121], ["H", "2i", 0.4024, 0.3922, 0.4307], ["H", "2i", 0.3632, 0.7866, 0.9887], ["H", "2i", 0.4052, 0.0999, 0.9466], ["H", "2i", 0.418, 0.9326, 0.393], ["C", "2i", 0.0106, 0.5858, 0.9649], ["C", "2i", 0.0737, 0.0779, 0.4753], ["C", "2i", 0.0899, 0.033, 0.593], ["C", "2i", 0.1504, 0.5262, 0.0571], ["C", "2i", 0.1787, 0.0592, 0.1582], ["C", "2i", 0.2138, 0.3953, 0.7313], ["C", "2i", 0.2707, 0.4234, 0.3678], ["C", "2i", 0.2507, 0.7577, 0.7165], ["C", "2i", 0.3673, 0.8251, 0.3424], ["C", "2i", 0.4703, 0.2056, 0.9666], ["O", "2i", 0.0262, 0.6898, 0.924], ["O", "2i", 0.1662, 0.1728, 0.4488], ["O", "2i", 0.196, 0.0721, 0.7065], ["O", "2i", 0.3323, 0.5529, 0.1261]], "relaxed_in": "r²SCAN+rVV10", "starting_structure": "a calculated one from the Materials Cloud three-dimensional crystals database, as copied in the data set Massive Atomic Diversity"}, "values": {"electron_mass_mₑ": 37, "electron_masses_by_direction_mₑ": {"at 11° from [011]": 22, "at 20° from [11−1]": 41, "at 15° from the normal to the bc plane": "over 50"}, "electron_mass_within_layers_mₑ": 41, "electron_density_of_states_mass_mₑ": 14, "effective_density_of_conduction_states_at_300_K_per_cm3": 1.4e+21, "conduction_bottom_at": "Γ", "distance_to_the_next_conduction_band_eV": 0.0, "hole_mass_mₑ": 3.8, "hole_masses_by_direction_mₑ": {"at 28° from [111]": 2.2, "at 14° from [01−1]": 3.2, "at 16° from [1−1−1]": 40}, "hole_mass_within_layers_mₑ": 2.6, "hole_density_of_states_mass_mₑ": 4.5, "effective_density_of_valence_states_at_300_K_per_cm3": 2.4e+20, "valence_top_at": "Γ", "distance_to_the_next_valence_band_eV": 0.18}, "ground_state": {"method": "r²SCAN+rVV10", "program": "dft", "energy_above_hull_meV_per_atom": 236, "magnetic_order": "none"}, "notes_on_the_results": {"notes": ["Electrons, whose edge lies at Γ: 22.4 mₑ at 11° from [011], 41.3 at 20° from [11−1] and 79 at 15° from the normal to the bc plane, with a harmonic mean of 36.8. Within the layers the mass runs from 39.7 mₑ at 19° from [1−11] to 43.0 at 22° from [110], with a harmonic mean of 41.2. Their density-of-states mass, with all bands and valleys, is 14.3 mₑ. At the edge's own wavevector, the next band lies 0.06 eV higher. Among the states within 0.1 eV of the edge, that vertical distance falls to zero.", "The remaining notes are on the crystal's structure and ground state.", "The crystal's relaxation moved far from the starting structure."], "on_the_method": {"known_error": "We have no test on bands as narrow as its electrons' and holes', whose masses depend strongly on the functional, and whose real carriers often hop as small polarons."}}, "run_times": {"this_property": ["r²SCAN+rVV10 single point with band energies, 4 runs (68 atoms, 16 k-points): from 20 s (bands at 50 k-points) to 66 s (bands at 320 k-points) on 16 vCPUs (AMD EPYC), summing to 3.4 min.", "BoltzTraP2, band interpolation and Boltzmann transport (68 atoms, 7 bands, 316 irreducible k-points): 3 s on 4 vCPUs (Intel Xeon).", "Together these used 54 vCPU-minutes."]}}